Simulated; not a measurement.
{"formula": "Na5CeO5", "space_group": "C2/m", "property": "electric field gradients and quadrupole couplings", "method": {"name": "r²SCAN", "program": "dft", "known_error": "In our tests on 74 crystals, none a known magnet or with a U, 83 quadrupole couplings lay typically 10% from the measured ones, but small ones can be far off, and in four salts with nearly degenerate d orbitals Fe's Mössbauer splittings were mostly 1.6 to 3 times too large."}, "notes": ["The gradients are for atoms at rest. Vzz is the tensor's principal value of largest size. A coupling is the size of eQVzz/h, for the isotope's tabulated quadrupole moment Q (Stone, IAEA, INDC(NDS)-0833, 2021). A site's number counts its element's sites in the structure's order.", "Spin–orbit coupling is left out, which can move the gradients at and beside Ce. In our tests it moved some heavy elements' by next to nothing, and Bi's in Bi₂Se₃ by over half.", "The gradients are those of the magnetic state, whose order, uneven filling of the orbitals or slight distortion can give a site a gradient or an asymmetry that the structure's symmetry forbids. Where it makes a site's atoms differ, the largest is given. An NQR line leaves out the hyperfine field of that order, which would split it.", "The remaining notes are on the crystal's structure and ground state.", "r²SCAN leaves the 4f electron of trivalent Ce at the Fermi level, which can make an insulator a metal. A partly filled 4f shell has several states in r²SCAN, and a calculation can end in one that is up to 0.1 eV per atom above the lowest.", "Without a U, r²SCAN can turn an insulating oxide or halide with moments into a metal.", "r²SCAN can give a metal moments that are too large, or that the real one lacks, and can choose the wrong order."], "caution": "Some of these results are doubtful; see the notes after them.", "values": {"sites": {"Na1": {"Vzz_1e21_V_per_m2": 3.87, "asymmetry": 0.42, "Vzz_axis": "along b", "isotope": "23Na", "quadrupole_coupling_size_MHz": 9.73, "highest_NQR_line_MHz": 5.0}, "Na2": {"Vzz_1e21_V_per_m2": 1.31, "asymmetry": 0.78, "Vzz_axis": "at 15° to its shortest bond (to O)", "isotope": "23Na", "quadrupole_coupling_size_MHz": 3.29, "highest_NQR_line_MHz": 1.8}, "Na3": {"Vzz_1e21_V_per_m2": 1.51, "asymmetry": 0.39, "Vzz_axis": "at 22° to its shortest bond (to O)", "isotope": "23Na", "quadrupole_coupling_size_MHz": 3.79, "highest_NQR_line_MHz": 1.94}, "Ce": {"Vzz_1e21_V_per_m2": null}, "O1": {"Vzz_1e21_V_per_m2": 0.49, "asymmetry": 0.7, "isotope": "17O", "quadrupole_coupling_size_MHz": 0.304, "highest_NQR_line_MHz": 0.084}, "O2": {"Vzz_1e21_V_per_m2": 4.65, "asymmetry": 0.19, "isotope": "17O", "quadrupole_coupling_size_MHz": 2.88, "highest_NQR_line_MHz": 0.858}, "O3": {"Vzz_1e21_V_per_m2": 6.17, "asymmetry": 0.02, "isotope": "17O", "quadrupole_coupling_size_MHz": 3.82, "highest_NQR_line_MHz": 1.15}}}, "structure": {"cell": {"a": 10.963, "b": 4.642, "c": 6.612, "beta": 108.51}, "sites": [["Na", "2a", 0, 0, 0], ["Na", "4i", 0.3039, 0, 0.1715], ["Na", "4i", 0.3205, 0, 0.6433], ["Ce", "2c", 0, 0, 0.5], ["O", "2d", 0, 0.5, 0.5], ["O", "4i", 0.1423, 0, 0.3324], ["O", "4i", 0.1536, 0, 0.8152]], "relaxed_in": "r²SCAN", "starting_structure": "a calculated one from the Alexandria database"}, "ground_state": {"method": "r²SCAN", "program": "dft", "energy_above_hull_meV_per_atom": 33, "magnetic_order": "ferromagnetic", "kind_of_order_is_decided_in_this_method": false}, "notes_on_the_results": {"notes": ["In 10²¹ V/m², Vzz comes out as −10.1 (asymmetry 0.75) at Ce. That isn't given as a value, since the f shell may be partly filled, and this calculation can't be relied on for which of its orbitals are filled.", "At O1, O2 and O3, a coarser mesh of k-points may change the gradient by up to a quarter, or by 0.04 × 10²¹ V/m² where it is small.", "The remaining notes are on the crystal's structure and ground state.", "The magnetic order is undecided, since the lowest states are too close to rank with confidence.", "The ground state's Fermi level lies about 0.2 eV below a gap of about 2.3 eV, with 1 hole between them for every 11 atoms."]}, "run_times": {"this_property": ["r²SCAN single point with electric field gradients, 2 runs (11 atoms, spin-polarised): 58 s (576 k-points) and 1.9 min (1,280 k-points) on 16 vCPUs (Intel Xeon)."]}}